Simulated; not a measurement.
{"property": "how strain changes a point defect's energies", "host": "bcc Ta", "formula": "Ta", "defect": "Be on a site of Ta", "symbol": "Be_Ta", "method": "Plane-wave PAW DFT, in a supercell of 128 sites with 6×6×6 k-points, Methfessel–Paxton smearing of 0.2 eV and the defect's own symmetry, at 0 K and without vibrations, dispersion or spin–orbit coupling. It started on that site and was rattled and relaxed, and no other site was searched. PBEsol relaxed the atoms to 0.005 eV/Å without strain, and to 0.01 at each strain of the series. r²SCAN and RPBE each moved the atoms again, without strain. Each method has its own lattice and elastic constants, and its cutoff's middle is 390 eV in PBEsol, 450 eV in r²SCAN and 390 eV in RPBE. Each relaxed cell was searched for lower electronic states of that symmetry. A strained one starts from the unstrained structure and magnetic order, so another form may come lower under strain. Dipoles come from the stress less the perfect supercell's, averaged over the defect's own symmetry.", "known_error": "On about 4×4×4 k-points the main method (PBEsol, or RPBE in Fe, Co and Ni) missed 63 measured volumes of solutes and vacancies in elemental metals by just over 25% of their mean size on average, with every clear sign right, which narrowly fails a mark that was set beforehand. It was worst in iron and for both vacancies that were checked, whose contractions came out about twice the measured ones. No compound was checked. The series' departures from straight lines depend on the k-mesh, and are unsure.", "definitions": "Strain and stress are positive in tension. The conventional cell's a lies along x and its b in the plane of x and y, and tensors are listed as xx, yy, zz, yz, xz and xy. The elastic dipole is minus the formation energy's slope in the strain, with the atoms' chemical potentials fixed. The relaxation volume is that energy's slope in the pressure, where 1 Å³ is 6.24 meV/GPa. It's the crystal's change of volume at a fixed number of sites. An atom's listed neighbours are only its nearest, and may leave out bonds that are over about a tenth longer. Under biaxial strain the crystal is a film on the named plane with a free face, and under uniaxial stress a bar along the named direction with free sides, both by linear elasticity.", "notes": [], "host_crystal": {"space_group": "Im-3m", "a_b_c_Å": {"PBEsol": [3.281, 3.281, 3.281], "r²SCAN": [3.304, 3.304, 3.304], "RPBE": [3.339, 3.339, 3.339]}, "volume_per_atom_Å3": {"PBEsol": 17.65, "r²SCAN": 18.04, "RPBE": 18.61}, "bulk_modulus_GPa": {"PBEsol": 206, "r²SCAN": 201, "RPBE": 186}, "elastic_constants_in_PBEsol_GPa": {"C11": 286, "C12": 166, "C44": 77}}, "structure_in_PBEsol": {"point_group_within_0.04_Å": "m-3m", "in_words": "One Be has 8 Ta at 2.79 Å, and lies on a site of Ta, which in the perfect crystal has 8 neighbours at a mean 2.84 Å.", "nearest_atoms_Å": ["Be 0.00 0.00 0.00", "Ta 1.61 1.61 -1.61", "Ta -1.61 -1.61 1.61", "Ta -1.61 -1.61 -1.61", "Ta -1.61 1.61 -1.61", "Ta 1.61 1.61 1.61", "Ta 1.61 -1.61 -1.61", "Ta 1.61 -1.61 1.61", "Ta -1.61 1.61 1.61"]}, "Bader_charges_and_volumes_in_PBEsol": "Be +0.15 e and 9.6 Å³", "elastic_dipole_eV": {"PBEsol": [-8.3, -8.3, -8.3, 0.0, 0.0, 0.0], "r²SCAN": [-8.5, -8.5, -8.5, 0.0, 0.0, 0.0], "RPBE": [-8.1, -8.1, -8.1, 0.0, 0.0, 0.0]}, "relaxation_volume_Å3": {"PBEsol": -6.5, "r²SCAN": -6.8, "RPBE": -7.0}, "slopes_of_the_formation_energy": {"meV_per_%_of_biaxial_strain": {"(1 1 0)": {"PBEsol": 80, "r²SCAN": 82, "RPBE": 80}}, "meV_per_%_of_strain_under_uniaxial_stress": {"[1 0 0]": {"PBEsol": 22, "r²SCAN": 21, "RPBE": 20}}}, "agreement_of_the_methods": "Each of the defect's volumes and slopes has 3 methods. Of the 3 that aren't close to zero, they agree on every sign, and their range is a median 7% of the largest size.", "series_in_PBEsol": {"hydrostatic_pressure": {"volume_change_%": [-1.5, 0.0, 1.5], "pressure_GPa": [3.18, 0.0, -3.0], "defect": {"change_in_formation_energy_meV": [-129, 0, 120], "mean_distance_from_Be_to_its_8_nearest_Ta_Å": [2.768, 2.785, 2.803]}}, "biaxial_strain_on_(1 1 0)": {"strain_%": [-2.0, -1.0, 0.0, 1.0, 2.0], "stress_GPa": [-6.45, -3.11, 0.0, 2.81, 5.25], "volume_change_per_unit_strain": 0.96, "defect": {"change_in_formation_energy_meV": [-221, -95, 0, 64, 100], "mean_distance_from_Be_to_its_8_nearest_Ta_Å": [2.76, 2.773, 2.785, 2.796, 2.806]}}, "uniaxial_stress_along_[1 0 0]": {"strain_%": [-1.0, 0.0, 1.0], "stress_GPa": [-1.66, 0.0, 1.61], "volume_change_per_unit_strain": 0.26, "defect": {"change_in_formation_energy_meV": [-29, 0, 15], "mean_distance_from_Be_to_its_8_nearest_Ta_Å": [2.782, 2.785, 2.788]}}}, "run_times": ["PBEsol relaxation, in the DFT code (128 atoms): 123 s on 32 vCPUs (Intel Xeon).", "PBEsol relaxation and search for lower states of the perfect supercell, in the DFT code (128 atoms): 123 s on 32 vCPUs (AMD EPYC).", "PBEsol relaxation and search for lower states, in the DFT code (128 atoms): 687 s on 32 vCPUs (AMD EPYC).", "PBEsol relaxations and searches for lower states under strain of the perfect supercell, in the DFT code, 3 runs (128 atoms): 315 to 1,614 s each on 32 vCPUs (AMD EPYC).", "PBEsol relaxations and searches for lower states under strain, in the DFT code, 3 runs (128 atoms): 1,114 to 2,847 s each on 32 vCPUs (AMD EPYC, Intel Xeon).", "r²SCAN relaxation and search for lower states of the perfect supercell, in the DFT code (128 atoms): 304 s on 32 vCPUs (AMD EPYC).", "r²SCAN relaxation and search for lower states, in the DFT code (128 atoms): 1,039 s on 32 vCPUs (AMD EPYC).", "RPBE relaxation and search for lower states of the perfect supercell, in the DFT code (128 atoms): 116 s on 32 vCPUs (AMD EPYC).", "RPBE relaxation and search for lower states, in the DFT code (128 atoms): 632 s on 32 vCPUs (AMD EPYC)."]}